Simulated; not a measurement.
{"formula": "Zr2Mo2C3", "space_group": "C2/m", "property": "plasma frequency and Fermi velocity", "method": {"name": "r²SCAN", "program": "The DFT code and BoltzTraP2 26.3.1", "known_error": "In our tests on 28 metals, its plasma frequencies missed the measured ones by 13% in the median and were mostly too high, most of all in the magnets Fe and FeSn, at 1.7 and 2.6 times the measured."}, "notes": ["BoltzTraP2 interpolated the bands from 614 irreducible k-points. The sums over the Fermi surface are at 300 K, without spin–orbit coupling. The plasma frequency is Drude's, unscreened. All electrons are taken to have one mean free path λ, which isn't calculated. Correlations that make electrons heavier are left out."], "structure": {"cell": {"a": 11.017, "b": 3.204, "c": 5.488, "beta": 108.15}, "sites": [["Zr", "4i", 0.385, 0, 0.1559], ["Mo", "4i", 0.1489, 0, 0.3413], ["C", "2a", 0, 0, 0], ["C", "4i", 0.2472, 0, 0.748]], "relaxed_in": "r²SCAN", "starting_structure": "a calculated one from the Open Quantum Materials Database"}, "values": {"plasma_frequency_eV": 3.92, "rms_fermi_velocity_1e5_m_per_s": 4.27, "resistivity_times_mean_free_path_1e-16_ohm_m2": 14.7, "lowest_plasma_frequency_eV": 3.58, "highest_plasma_frequency_eV": 4.28, "resistivity_times_mean_free_path_along_best_axis_1e-16_ohm_m2": 12.7, "resistivity_times_mean_free_path_along_worst_axis_1e-16_ohm_m2": 17.3}, "ground_state": {"method": "r²SCAN", "program": "dft", "energy_above_hull_meV_per_atom": 6, "magnetic_order": "none"}, "notes_on_the_results": {"notes": ["The plasma frequency is 4.28 eV at 31° from the normal to the bc plane, 3.86 along b and 3.58 at 31° from c, with a root mean square of 3.92.", "The resistivity times λ is 12.7 × 10⁻¹⁶ Ω m² at 32° from the normal to the bc plane, 14.7 along b and 17.3 at 32° from c, with a harmonic mean of 14.7."]}, "run_times": {"this_property": ["r²SCAN single point with band energies, 3 runs (7 atoms, 525 k-points): from 7 s (bands at 262 k-points) to 8 s (bands at 614 k-points) on 16 vCPUs (AMD EPYC), summing to 22 s.", "BoltzTraP2, band interpolation and Boltzmann transport, 2 runs (7 atoms, 4 bands): 4 s (262 irreducible k-points) and 4 s (614 irreducible k-points) on 4 vCPUs (Intel Xeon).", "Together these used 6.4 vCPU-minutes."]}}